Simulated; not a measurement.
{"step": "Ta(N(CH3)2)4N* + H* → Ta(N(CH3)2)3N* + HN(CH3)2*", "face": "ε-TaN(10-11)", "about": "Part of a network of reactions for the thermal atomic layer deposition of TaN on itself. The slab was cut from the crystal at rev-vdW-DF2's lattice (a = 5.210, c = 2.913 Å), and is 9.2 Å thick, with its lowest 58% of atoms held and N outermost. In rev-vdW-DF2 it had the lowest surface energy of 12 endings with the film's own formula, of 4 low-index faces that aren't polar, each in its smallest cell. In rev-vdW-DF2's tests of this slab with Cl, CO and an adatom, a finer k-mesh than the energies' moved an energy of adsorption by up to 0.02 eV (0.7%), a wider cell (where the site was the same) by 0.006 eV (0.3%), and more held layers by 0.03 eV (1.1%), where the percentages are of those energies' mean size. Vibrations are taken on a rigid slab, so by the reduced mass the stretch of a bond to one of its N, other than H's, can be a quarter or more too low. The film is taken to be this form of the crystal, though it may grow in another, or be amorphous.", "method": "Plane-wave PAW DFT in our DFT code. rev-vdW-DF2 made the structures and vibrations, from starts that learned potentials proposed, and r²SCAN+rVV10, optB88-vdW and RPBE are single points on those structures. optB88-vdW is close kin to rev-vdW-DF2, so their agreement shows little, and RPBE has no dispersion, so it binds large fragments too weakly. A star marks what is adsorbed. Each fragment is alone in its cell on a clean face, where a film that grows is crowded and rough. Energies are electronic, with no zero-point energy unless they say so. The slab is Ta84N84, with its lowest 98 atoms held, in a cell of 1.96 nm² by 27.5 Å, with a dipole correction. Its k-mesh is 2×2 shifted for structures and 2×2 shifted for energies, which are extrapolated from a Gaussian smearing of 0.2 eV. Each energy had a search for lower electronic states. rev-vdW-DF2's also tested for a magnet, and the other methods have spin only where it found one. Wavenumbers are with the slab held still, so by the reduced mass the stretch of a bond to one of its atoms is too low, by up to about half where that atom is much the lighter. Reactants and products are each at their lowest found, and apart, from runs that aren't among those timed here. Atoms count as bonded within 1.22 times the sum of their covalent radii plus 0.1 Å, and hollows of different stacking aren't told apart.", "search": "The learned potential PET-MAD began 18 scans and 40 guesses with the bonds half made, and refined the lowest, which it also tried at 24 other places. Another learned potential climbed from 32 copies of the lowest tops. DFT tried 2 of the lowest paths, and a lower one may exist. Moves between sites and conformers are taken to be faster than the step. One calculator jumped between all these structures, which is the likely cause of any warning on its trajectory's energy.", "known_errors": ["Against 15 barriers of small molecules on Ru, Rh, Ir and NiAl, derived from measurements (three are those of functionals that match molecular beams, one of them RPBE), the mean absolute error was 0.41 eV (46% of the mean size) in rev-vdW-DF2, 0.50 (55%) in r²SCAN+rVV10, 0.35 (39%) in optB88-vdW and 0.16 (18%) in RPBE. On average rev-vdW-DF2 put the 7 from the gas 0.56 eV (77%) too low, the 5 splittings on the surface 0.29 eV (31%) too low and the 3 recombinations 0.28 eV (22%) too high. In rev-vdW-DF2, 29 differences between them of over 0.2 eV (0.87 on average) were 58% off, and 86% had the right sign. So rev-vdW-DF2 missed our pass mark (0.2 eV and 25%, with differences under 50% off and 85% right in sign). RPBE met it. Trends between faces are barely tested. No measured case had a halogen, a precursor or a large ligand, or was on Mo or a silicide.", "In all 26 whole reactions that were checked against tabulated enthalpies (of metal halides, carbonyls and RuO₄), all four methods put the way from the gaseous precursor to the film too far uphill, by a mean 1.6 to 1.9 eV a molecule (47% to 57% of the mean size). Their spread doesn't show this error, and how it's shared among the steps is unknown.", "A random 162 steps were searched again on PET-MAD alone, about three times as hard and from another seed. In rev-vdW-DF2 its top was over 0.1 eV lower (about 14% of a typical barrier) in 24, and that much higher in 11. Only 10 of the lower ones were converged saddles that lead to the products, and those were at most 0.5 eV lower.", "As a test of the program alone, VASP made r²SCAN+rVV10 single points on the same structures for 1099 steps of smaller fragments without spin. Its barriers differed from our DFT code's by a mean 0.004 eV (0.6% of their mean size), and by at most 0.03."], "outcome": "The top is a saddle that was converged on DFT's forces, with a negative curvature along its mode. DFT relaxations from its two sides gave the structures before and after it. Those could stop at 0.05 eV/Å, so either may be a shelf and no true minimum.", "top_above_the_reactants_eV": {"rev-vdW-DF2": 2.23, "r²SCAN+rVV10": 2.38, "optB88-vdW": 2.24, "RPBE": 2.2, "range": "0.18 eV, 8% of their mean size (0.15 eV without RPBE)"}, "reaction_energy_eV": {"rev-vdW-DF2": -0.92, "r²SCAN+rVV10": -0.84, "optB88-vdW": -0.94, "RPBE": -1.62, "range": "0.78 eV, 72% of their mean size (0.10 eV without RPBE)", "signs": "agree"}, "rates": {"about": "By transition-state theory, at kT/h over the highest in free energy of the top and the two sides, with no tunnelling, diffusion or count of equivalent paths. Where two fragments meet, a constant is per site, and is to be multiplied by both coverages. The adsorbate's atoms vibrate harmonically on a rigid slab, with imaginary modes and those under 50 cm⁻¹ raised to that, which understates the entropy of what is loosely bound.", "°C": [200, 300, 400], "forward": {"rev-vdW-DF2_zero_point_change_to_the_top_eV": -0.02, "rev-vdW-DF2_prefactor_over_the_top_at_300_°C_per_s": "1.3e+13", "log10_rate_constant_per_s": {"rev-vdW-DF2": [-10.4, -6.3, -3.3], "r²SCAN+rVV10": [-12.1, -7.6, -4.5], "optB88-vdW": [-10.6, -6.4, -3.4], "RPBE": [-10.1, -6.0, -3.1], "range": [2.0, 1.6, 1.4], "range_without_RPBE": [1.7, 1.3, 1.2]}}, "backward": {"rev-vdW-DF2_zero_point_change_to_the_top_eV": -0.11, "rev-vdW-DF2_prefactor_over_the_top_at_300_°C_per_s": "4.0e+10", "log10_rate_constant_per_s": {"rev-vdW-DF2": [-21.6, -16.1, -12.1], "r²SCAN+rVV10": [-22.5, -16.8, -12.7], "optB88-vdW": [-22.1, -16.4, -12.4], "RPBE": [-28.8, -22.0, -17.2], "range": [7.2, 5.9, 5.1], "range_without_RPBE": [0.9, 0.7, 0.6]}}}, "in_rev-vdW-DF2": {"apart": {"Ta(N(CH3)2)4N*": "Ta to 1 N and 2 Ta; N to 1 Ta (×2); N to 2 Ta", "H*": "H to 2 Ta", "Ta(N(CH3)2)3N*": "Ta to 1 N and 2 Ta; H to 1 Ta; N to 1 Ta; N to 2 Ta", "HN(CH3)2*": "N to 1 Ta"}, "along_the_path": {"before": {"eV_against_the_top_on_the_structures_mesh": -1.65, "parting_Ta1–N24_Å": 2.28, "forming_N24–H39_Å": 2.35, "bonded": "Ta to 1 N and 3 Ta; N to 1 Ta (×2); H to 1 Ta; N to 2 Ta; H to 2 Ta"}, "top": {"eV_against_the_top_on_the_structures_mesh": 0.0, "parting_Ta1–N24_Å": 2.59, "forming_N24–H39_Å": 1.24, "bonded": "Ta to 1 N and 3 Ta; N to 1 Ta (×2); H to 1 Ta (×2); N to 2 Ta"}, "after": {"eV_against_the_top_on_the_structures_mesh": -0.56, "parting_Ta1–N24_Å": 3.63, "forming_N24–H39_Å": 1.04, "bonded": "Ta to 1 N and 3 Ta; N to 1 Ta (×2); H to 1 Ta; N to 2 Ta"}}, "at_the_top": {"bonds_to_the_slab_Å": {"Ta1–N(s)": [2.13], "Ta1–Ta(s)": [3.02, 3.04, 3.59], "N6–Ta(s)": [2.25], "H12–Ta(s)": [2.15], "N24–Ta(s)": [2.44], "N38–Ta(s)": [2.0, 2.18], "H39–Ta(s)": [1.96]}, "own_bonds_Å": {"Ta1–N6": 2.38, "C2–N6": 1.48, "N6–C7": 1.5, "C11–H12": 1.17, "Ta1–N15": 2.1, "C11–N15": 1.41, "N15–C16": 1.46, "Ta1–N24": 2.59, "C20–N24": 1.49, "N24–C25": 1.48, "Ta1–N33": 2.12, "C29–N33": 1.46, "N33–C34": 1.47, "Ta1–N38": 1.95, "N24–H39": 1.24}, "bader_charge_e": -1.04, "bader_charges_e": {"Ta1": 2.31, "C2": 0.29, "N6": -1.13, "C7": 0.29, "C11": 0.39, "N15": -1.09, "C16": 0.33, "C20": 0.28, "N24": -1.06, "C25": 0.29, "C29": 0.34, "N33": -1.12, "C34": 0.33, "N38": -1.46}, "work_function_eV": {"clean": 4.27, "with_it": 3.64}, "d_band_centre_of_the_bonded_atoms_when_clean_eV": 0.88, "largest_move_of_a_slab_atom_Å": 0.3, "wavenumbers_cm-1": "722i 55 62 73 82 95 104 113 129 142 147 157 166 173 180 184 191 204 220 227 246 250 261 265 270 278 280 313 317 336 351 367 382 389 403 433 440 467 507 515 523 552 790 850 871 927 938 983 994 1008 1019 1022 1057 1064 1069 1082 1088 1089 1092 1107 1111 1119 1146 1160 1181 1195 1203 1217 1298 1373 1375 1378 1381 1397 1405 1405 1409 1414 1416 1421 1422 1428 1431 1432 1438 1438 1446 1449 1453 1463 1467 1480 1703 2276 2831 2834 2844 2848 2861 2871 2886 2890 2895 2896 2905 2957 2961 2984 2994 3002 3005 3022 3041 3055 3064 3070 3142", "structure_Å": "Ta1 0.00 0.00 1.66; C2 -2.06 -2.66 2.15; H3 -1.69 -2.73 3.19; H4 -1.46 -3.33 1.53; H5 -3.09 -3.04 2.14; N6 -2.01 -1.29 1.60; C7 -3.09 -0.45 2.20; H8 -2.72 0.25 2.97; H9 -3.60 0.16 1.43; H10 -3.88 -1.08 2.63; C11 2.27 2.27 2.05; H12 2.26 3.28 1.46; H13 2.75 2.60 3.00; H14 2.95 1.57 1.55; N15 0.96 1.78 2.22; C16 0.14 2.78 2.88; H17 -0.86 2.39 3.10; H18 0.60 3.13 3.83; H19 0.01 3.67 2.23; C20 2.62 -1.54 2.56; H21 2.87 -0.55 2.16; H22 2.37 -1.45 3.62; H23 3.51 -2.19 2.45; N24 1.47 -2.13 1.83; C25 1.10 -3.39 2.51; H26 0.37 -3.95 1.91; H27 0.66 -3.16 3.49; H28 2.00 -4.02 2.65; C29 -1.12 -0.81 4.66; H30 -0.69 -1.68 5.20; H31 -1.43 -0.09 5.44; H32 -2.03 -1.15 4.16; N33 -0.15 -0.20 3.76; C34 0.89 0.31 4.66; H35 1.74 0.73 4.13; H36 1.26 -0.49 5.33; H37 0.48 1.10 5.33; N38 -1.23 1.05 0.57; H39 2.16 -2.50 0.88; Ta(s) -0.01 0.90 -1.22; Ta(s) -2.35 -1.48 -0.61; Ta(s) 0.97 -1.87 -0.54; N(s) 1.47 0.06 0.12; Ta(s) 2.93 3.79 -0.52; Ta(s) -2.71 1.88 -0.48"}}, "notes": ["Whatever has over nine atoms other than H is in a wider cell than the rest. Each energy is taken against its own cell's clean slab."], "run_times": ["a search for a fragment's poses with the learned potential PET-MAD (206 atoms): 2,813 s on 16 vCPUs (Intel Xeon).", "a search for a step's saddles with the learned potential PET-MAD (207 atoms): 4,567 s on 16 vCPUs (AMD EPYC).", "rev-vdW-DF2 search for a saddle and its ends in our DFT code, with the learned potential PET-MAD choosing the steps, 2 runs (207 atoms): 4,089 to 5,916 s each on 16 vCPUs (Intel Xeon).", "rev-vdW-DF2 relaxation of a slab in our DFT code (168 atoms): 202 s on 16 vCPUs (Intel Xeon).", "a run of our DFT code that needed more memory, 2 runs (168 to 207 atoms): 312 to 2,555 s each on 16 vCPUs (AMD EPYC, Intel Xeon).", "rev-vdW-DF2 single point on a slab in our DFT code, with a search for lower electronic states, 2 runs (168 to 207 atoms): 890 to 1,209 s each on 32 vCPUs (AMD EPYC).", "r²SCAN+rVV10 single point on a slab in our DFT code, with a search for lower electronic states, 2 runs (168 to 207 atoms): 601 to 1,000 s each on 16 vCPUs (AMD EPYC, Intel Xeon).", "optB88-vdW single point on a slab in our DFT code, with a search for lower electronic states, 2 runs (168 to 207 atoms): 241 to 496 s each on 16 vCPUs (AMD EPYC, Intel Xeon).", "RPBE single point on a slab in our DFT code, with a search for lower electronic states, 2 runs (168 to 207 atoms): 431 to 510 s each on 16 vCPUs (Intel Xeon).", "rev-vdW-DF2 single point on a slab in our DFT code, with a search for lower electronic states (168 atoms): 192 s on 16 vCPUs (AMD EPYC).", "searches for saddles and their ends with a learned potential, and not DFT (207 atoms): 39 s on one shared H100.", "rev-vdW-DF2 force constants of an adsorbate by finite differences in our DFT code, 7 runs (207 atoms): 2,966 to 9,522 s each on 16 vCPUs (AMD EPYC, Intel Xeon)."]}